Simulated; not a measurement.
{"property": "core-level binding energies and their shifts (XPS)", "surface": "bare W(110)", "species": "What this step leaves on the surface.", "step": "Further dissociation, on bare W(110): first WF₆ dissociates at its bond to F; and in this step the fragment gives F to the face", "equation": "WF₅* → WF₄* + F*", "notation": "A star marks what is bound to the surface.", "molecules": ["WF₆, tungsten hexafluoride"], "structure_from": "r²SCAN+rVV10 in our DFT code relaxed it, after a search with a learned potential. In that functional the step's energy is -0.69 eV, where a negative one is downhill. That doesn't show that the step occurs, and the product may have lower forms.", "series": ["Core levels after a step on several surfaces: first WF₆ dissociates at its bond to F; and in this step the fragment gives F to the face, changing the surface", "Core levels after a step on bare W(110): first WL₆ dissociates at its bond to L; and in this step the fragment gives L to the face, changing the ligand L", "Core levels after a step on bare W(110): WF₆ loses one F after another, the first as it arrives from the gas, changing the number of ligands already lost"], "slab": "The slab was cut from the bulk crystal, with 4 atomic layers. The lowest 2 are held at the bulk's places. Here its cell has 65 W and 6 F in all, on 1.13 nm², which makes 0.88 of the added species per nm².", "definition": "A binding energy is the energy that takes one electron out of that atom's core shell, with the other electrons relaxed and the nuclei held, as in the main line of an X-ray photoelectron spectrum (XPS). It counts from the Fermi level. For a shift from a gas, the clean face's work function is added. A shift is this line less the other, so that a positive one is a higher binding energy. Its initial-state part is the change in the depth of the shell's Kohn–Sham level without a hole, and its final-state part is the rest, which is negative where the hole is better screened. Satellites, multiplets and vibrations are left out.", "method": "Plane-wave PAW DFT in VASP 6.6.1, in r²SCAN, RPBE and PBEsol, all on that one structure, with a cutoff of 450 eV, real-space projectors, Gaussian smearing of 0.15 eV, a Γ-centred 3×3 mesh, and the Coulomb kernel cut off across the vacuum. The PAW files are W_sv_GW and F. Each energy is the difference of two self-consistent total energies, with and without the hole (ΔSCF). The hole is spherical and has no spin, and the rest of the core is frozen. The runs have no spin. The electron goes to the Fermi level. Our own classical correction, for a charge and its mirror image with the calculated dipole, takes out the repulsion of the hole's periodic images. Charges are Bader's, from critic2, and count the hole's own. They're only a rough guide to a shift, since a hole makes its atom's basin swell, and the border between two atoms of one element moves easily. So a species' gain of Bader electrons overstates what the hole draws from the slab, most of all where its atom is bonded to the surface. A bond here is a distance within about 0.4 Å of the sum of two covalent radii.", "scale": "The calculation gives only differences, so each functional is made to match one measured line of each element, which no shift depends on: W 4f7/2 at 31.4 eV from the Fermi level in tungsten (as given by the X-Ray Data Booklet); F 1s at 694.31 eV in HF gas (as given by Beach, 1985).", "known_errors": "Our lab check was on faces of metals, clean and with atoms or small molecules. r²SCAN missed 19 measured shifts of the substrate's own top atoms by 0.07 eV on average, or 20% of their mean size (RPBE by 0.06 eV and PBEsol by 0.06 eV), and by 0.1 at most, and had the right sign in 15 of the 15 of 0.2 eV or more. It missed 34 binding energies by 0.20 eV on average, or 0.05% (RPBE by 0.26 eV and PBEsol by 0.27 eV), and by 0.7 at most. In a change of those from one species or surface to another it missed by 0.29 eV, or 23% of the changes' mean size. That met our own marks. It had no case like this one, with such a species on this sort of substrate, so these values' errors may be larger. A transition metal's own line in a compound is less sure: r²SCAN missed 6 measured shifts of Ti, Cr, Fe and Co between gases by 0.45 eV on average, or 18% (HSE06 by 0.30 eV). On the molecules by which we chose the PAW files, r²SCAN's shifts differed on average from those of all-electron PySCF, whose whole core relaxes, by 0.07 eV for W (1%; 4 molecules; 0.03 eV in the final-state part alone) and 0.03 eV for F (3%; 8 molecules; 0.01 eV in the final-state part alone). In tests on Al, Cu or Ru, a line moved by 0.02 eV on average and 0.07 at most with the holes twice as far apart, at the same coverage (6 holes, in PBEsol); by 0.01 eV on average and 0.02 at most with a finer k-mesh (6 holes, in PBEsol); by 0.04 eV on average and 0.14 at most with a cutoff of 600 eV and exact projectors (6 holes, in r²SCAN). At the top of a tall species the holes' distance moved one by 0.11 eV. No thicker slab of a metal was tested. No shift of a surface species from a free molecule was checked against measurements, and such a one also has the error of the face's vacuum level. The lines are for this coverage, and include the field of the species in the other cells. In three PBEsol tests outside metals, a quarter of the coverage moved a line by 0.14 to 0.37 eV, or 14 to 27% of the species' change to the vacuum level. A line also depends on its structure: bonds 0.02 Å shorter moved one molecule's Hf 4f by 0.22 eV.", "substrate": {"about": "Its own lines are of a hole in a supercell of 64 atoms of the bulk crystal, at the slab's calculated lattice. The scales' crystals have lattices of their own, so even a pure metal's line can differ a little from the one that sets its scale.", "binding_energy_eV": {"W 4f7/2": {"r²SCAN": 31.39, "RPBE": 31.39, "PBEsol": 31.39}}, "clean_face's_work_function_eV": {"r²SCAN": 4.92, "RPBE": 4.68, "PBEsol": 4.92}, "work_function_with_the_species_in_r²SCAN_eV": 5.04}, "lines": [{"line": "W 4f7/2", "atom": "W1", "which_is": "W in F4W, bonded to 4 F, and to W of the surface", "atoms_like_it_with_itself": 1, "bond_lengths_ang": {"F": [1.85, 1.98, 1.98, 1.99], "surface W": [2.51]}, "height_over_the_clean_face's_outermost_heavy_atom_ang": 2.1, "binding_energy_eV": {"r²SCAN": 32.91, "RPBE": 32.82, "PBEsol": 32.8}, "shifts": [{"from": "the substrate's own line", "eV": {"r²SCAN": 1.52, "RPBE": 1.43, "PBEsol": 1.41}, "initial-state_part_in_r²SCAN_eV": 1.92, "final-state_part_in_r²SCAN_eV": -0.4}, {"from": "free WF6's W bonded to 6 F", "eV": {"r²SCAN": -8.04, "RPBE": -7.68, "PBEsol": -7.46}, "initial-state_part_in_r²SCAN_eV": -3.54, "final-state_part_in_r²SCAN_eV": -4.5}], "in_r²SCAN": {"bader_charge_without_and_with_the_hole_e": [1.64, 1.27], "species'_gain_of_bader_electrons_with_the_hole": 1.27, "correction_for_the_hole's_images_already_included_eV": 0.0}}, {"line": "F 1s", "atom": "F2", "which_is": "F, bonded to 2 W of the surface", "atoms_like_it_with_itself": 2, "bond_lengths_ang": {"surface W": [2.11, 2.12]}, "height_over_the_clean_face's_outermost_heavy_atom_ang": 1.6, "binding_energy_eV": {"r²SCAN": 684.48, "RPBE": 684.47, "PBEsol": 684.58}, "shifts": [{"from": "free WF6's F bonded to W", "eV": {"r²SCAN": -4.0, "RPBE": -3.99, "PBEsol": -3.85}, "initial-state_part_in_r²SCAN_eV": -0.87, "final-state_part_in_r²SCAN_eV": -3.13}], "in_r²SCAN": {"bader_charge_without_and_with_the_hole_e": [-0.71, -0.05], "species'_gain_of_bader_electrons_with_the_hole": 0.42, "correction_for_the_hole's_images_already_included_eV": 0.0}}, {"line": "F 1s", "atom": "F3", "which_is": "F in F4W, bonded to W, and to W of the surface", "atoms_like_it_with_itself": 2, "bond_lengths_ang": {"W": [1.98], "surface W": [2.27]}, "height_over_the_clean_face's_outermost_heavy_atom_ang": 2.3, "binding_energy_eV": {"r²SCAN": 684.89, "RPBE": 684.87, "PBEsol": 684.97}, "shifts": [{"from": "free WF6's F bonded to W", "eV": {"r²SCAN": -3.59, "RPBE": -3.59, "PBEsol": -3.46}, "initial-state_part_in_r²SCAN_eV": -0.65, "final-state_part_in_r²SCAN_eV": -2.94}], "in_r²SCAN": {"bader_charge_without_and_with_the_hole_e": [-0.7, -0.04], "species'_gain_of_bader_electrons_with_the_hole": 0.69, "correction_for_the_hole's_images_already_included_eV": -0.01}}, {"line": "F 1s", "atom": "F4", "which_is": "F in F4W, bonded to W, and to W of the surface", "atoms_like_it_with_itself": 1, "bond_lengths_ang": {"W": [1.99], "surface W": [2.12]}, "height_over_the_clean_face's_outermost_heavy_atom_ang": 2.1, "binding_energy_eV": {"r²SCAN": 685.18, "RPBE": 685.16, "PBEsol": 685.27}, "shifts": [{"from": "free WF6's F bonded to W", "eV": {"r²SCAN": -3.29, "RPBE": -3.29, "PBEsol": -3.15}, "initial-state_part_in_r²SCAN_eV": -0.28, "final-state_part_in_r²SCAN_eV": -3.01}], "in_r²SCAN": {"bader_charge_without_and_with_the_hole_e": [-0.69, -0.05], "species'_gain_of_bader_electrons_with_the_hole": 0.63, "correction_for_the_hole's_images_already_included_eV": 0.0}}, {"line": "F 1s", "atom": "F5", "which_is": "F in F4W, bonded to W", "atoms_like_it_with_itself": 1, "bond_lengths_ang": {"W": [1.85]}, "height_over_the_clean_face's_outermost_heavy_atom_ang": 3.2, "binding_energy_eV": {"r²SCAN": 684.6, "RPBE": 684.63, "PBEsol": 684.67}, "shifts": [{"from": "free WF6's F bonded to W", "eV": {"r²SCAN": -3.88, "RPBE": -3.82, "PBEsol": -3.75}, "initial-state_part_in_r²SCAN_eV": -1.0, "final-state_part_in_r²SCAN_eV": -2.88}], "in_r²SCAN": {"bader_charge_without_and_with_the_hole_e": [-0.62, 0.01], "species'_gain_of_bader_electrons_with_the_hole": 0.79, "correction_for_the_hole's_images_already_included_eV": -0.04}}, {"line": "W 4f7/2", "atom": "W6", "which_is": "surface W bonded to 10 W, and to F of the species", "atoms_like_it_with_itself": 7, "bond_lengths_ang": {"W": "2.70 to 3.22", "species F": [2.27]}, "height_over_the_clean_face's_outermost_heavy_atom_ang": 0.1, "binding_energy_eV": {"r²SCAN": 31.45, "RPBE": 31.44, "PBEsol": 31.45}, "shifts": [{"from": "the substrate's own line", "eV": {"r²SCAN": 0.06, "RPBE": 0.05, "PBEsol": 0.06}, "initial-state_part_in_r²SCAN_eV": 0.23, "final-state_part_in_r²SCAN_eV": -0.17}], "in_r²SCAN": {"bader_charge_without_and_with_the_hole_e": [0.28, -0.3], "range_of_the_like_atoms'_initial-state_shifts_from_this_one_eV": [-0.1, 0.07], "correction_for_the_hole's_images_already_included_eV": 0.0}}, {"line": "W 4f7/2", "atom": "W7", "which_is": "surface W bonded to 10 W, and to W of the species", "atoms_like_it_with_itself": 1, "bond_lengths_ang": {"W": "2.66 to 3.27", "species W": [2.51]}, "height_over_the_clean_face's_outermost_heavy_atom_ang": 0.0, "binding_energy_eV": {"r²SCAN": 31.05, "RPBE": 31.05, "PBEsol": 31.05}, "shifts": [{"from": "the substrate's own line", "eV": {"r²SCAN": -0.34, "RPBE": -0.34, "PBEsol": -0.34}, "initial-state_part_in_r²SCAN_eV": -0.34, "final-state_part_in_r²SCAN_eV": 0.0}], "in_r²SCAN": {"bader_charge_without_and_with_the_hole_e": [0.06, -0.58], "correction_for_the_hole's_images_already_included_eV": 0.0}}], "agreement_of_the_functionals": {"shifts_whose_sign_they_agree_on": 7, "shifts_whose_sign_they_disagree_on": 0, "other_shifts_within_0.1_eV_of_zero_in_one_or_more": 1, "their_mean_span": "0.16 eV, or 5% of the shifts' mean size"}, "clean_face's_top_atoms'_binding_energies_in_r²SCAN_eV": ["W bonded to 10 W, 0.0 Å deep: 31.16", "W bonded to 14 W, 2.2 Å deep: 31.40"], "structure": {"about": "In Å, with z along the outward normal. The atoms with lines are numbered, and the rest of the species and the slab's nearest atoms follow.", "cell_ang": [[10.951, 0.0, 0.0], [-3.65, 10.325, 0.0], [0.0, 0.0, 20.0]], "atoms": ["W1 0.00 0.00 0.00", "F2 4.02 -0.25 -0.50", "F3 1.43 -1.35 0.20", "F4 -1.18 -1.61 0.02", "F5 0.86 1.20 1.13", "W6 1.57 -1.60 -2.05", "W7 0.76 1.04 -2.16", "F 6.61 -0.28 -0.49", "F -1.74 0.92 0.20", "W 6.26 1.08 -2.07", "W 4.31 -1.62 -2.08", "W 7.10 -1.59 -2.08", "W -1.17 -1.60 -2.10", "W 3.42 1.04 -2.08", "W -1.96 1.06 -2.04", "W -0.20 -0.28 -4.30", "W 1.66 2.34 -4.33", "W 0.70 -2.84 -4.28", "W 2.52 -4.15 -2.13", "W -0.18 3.62 -2.14", "W 2.55 -0.27 -4.27", "W -1.10 2.31 -4.28", "W 2.56 3.58 -2.14", "W -0.21 -4.18 -2.14", "W 3.43 -2.85 -4.28"]}, "run_times": ["the ground state of a slab in VASP, in PBEsol and then RPBE and then r²SCAN (71 atoms): 6,219 s on 16 vCPUs (Intel Xeon).", "a core hole of a slab in VASP, in PBEsol and then RPBE and then r²SCAN, 7 runs (71 atoms): 4,448 to 14,358 s each on 16 vCPUs (AMD EPYC, Intel Xeon)."]}